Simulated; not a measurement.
{"formula": "TiZn", "space_group": "P4/mmm", "property": "electric field gradients and quadrupole couplings", "method": {"name": "r²SCAN", "program": "dft", "known_error": "In our tests on 74 crystals, none a known magnet or with a U, 83 quadrupole couplings lay typically 10% from the measured ones, but small ones can be far off, and in four salts with nearly degenerate d orbitals Fe's Mössbauer splittings were mostly 1.6 to 3 times too large."}, "notes": ["The gradients are for atoms at rest. Vzz is the tensor's principal value of largest size. A coupling is the size of eQVzz/h, for the isotope's tabulated quadrupole moment Q (Stone, IAEA, INDC(NDS)-0833, 2021).", "The gradients are those of the magnetic state, whose order, uneven filling of the orbitals or slight distortion can give a site a gradient or an asymmetry that the structure's symmetry forbids. Where it makes a site's atoms differ, the largest is given. An NQR line leaves out the hyperfine field of that order, which would split it.", "The remaining notes are on the crystal's structure and ground state.", "r²SCAN can give a metal moments that are too large, or that the real one lacks, and can choose the wrong order."], "caution": "Some of these results are doubtful; see the notes after them.", "values": {"sites": {"Ti": {"Vzz_1e21_V_per_m2": 1.94, "asymmetry": 0.0, "isotope": "49Ti", "quadrupole_coupling_size_MHz": 11.6, "highest_NQR_line_MHz": 2.48}, "Zn": {"Vzz_1e21_V_per_m2": -4.21, "asymmetry": 0.0, "Vzz_axis": "along c", "isotope": "67Zn", "quadrupole_coupling_size_MHz": 12.4, "highest_NQR_line_MHz": 3.72}}}, "structure": {"cell": {"a": 2.822, "c": 3.858}, "sites": [["Ti", "1a", 0, 0, 0], ["Zn", "1d", 0.5, 0.5, 0.5]], "relaxed_in": "r²SCAN", "starting_structure": "a calculated one from the Open Quantum Materials Database"}, "ground_state": {"method": "r²SCAN", "program": "dft", "energy_above_hull_meV_per_atom": 0, "magnetic_order": "antiferromagnetic"}, "notes_on_the_results": {"notes": ["At Ti, a coarser mesh of k-points may change the gradient by up to a quarter, or by 0.04 × 10²¹ V/m² where it is small."]}, "run_times": {"this_property": ["r²SCAN single point with electric field gradients, 2 runs (4 atoms, spin-polarised): 20 s (6,174 k-points) and 42 s (15,680 k-points) on 16 vCPUs (AMD EPYC)."]}}